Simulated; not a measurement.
{"formula": "KLaSnSe4", "space_group": "P2_1", "property": "relaxed structure and formation energy", "method": {"name": "r²SCAN+rVV10", "program": "dft"}, "notes": ["A learned potential took the relaxation's first steps, and DFT finished it. No distortion of lower symmetry was looked for, except any that an order of spins or orbitals brings, so the crystal may be unstable against one.", "The values with spin–orbit coupling rest on a further run, with no atom moved. All the others leave it out.", "The hull is built from a list of measured and predicted phases of these elements, in the same method. Most of those were relaxed by a learned potential and then loosely by DFT, which in a few left the potential's cell as it was.", "A label such as Se1 counts that element's sites, in the structure's order.", "Our list of phases has no other structure of this formula, so none was compared.", "The gap in r²SCAN+rVV10 is typically 20 to 30% too narrow, by our tests."], "values": {"formation_energy_eV_per_atom": -1.385, "energy_above_hull_meV_per_atom": 20, "cohesive_energy_eV_per_atom": 4.16, "band_gap_eV": 2.09, "gap_is_direct": false, "least_direct_gap_eV": 2.13, "density_g_per_cm3": 4.66, "volume_Å3_per_atom": 31.19, "magnetic_order": "none", "formation_energy_with_spin_orbit_eV_per_atom": -1.384, "band_gap_with_spin_orbit_eV": 2.03, "least_direct_gap_with_spin_orbit_eV": 2.07, "dimensions_of_bonding": 3, "is_polar": true, "nearest_neighbours_Å": {"Sn–Se": 2.48, "La–Se": 3.05, "K–Se": 3.29}, "neighbours": {"K": "7 Se at 3.29 to 3.50 Å [1 more Se at 4.19 Å]", "La": "7 Se at 3.05 to 3.21 Å", "Sn": "4 Se (1 at 2.48, 2 at 2.53 and 1 at 2.54 Å) [SnSe₄ tetrahedron, angles 98 to 119°]", "Se1": "1 Sn at 2.53 Å, 2 La at 3.10 and 3.21 Å and 1 K at 3.30 Å", "Se2": "1 Sn at 2.48 Å, 1 La at 3.05 Å and 2 K at 3.29 and 3.50 Å", "Se3 and Se4": "1 Sn at 2.53 to 2.54 Å, 2 La at 3.08 to 3.14 Å and 2 K at 3.48 to 3.49 Å"}, "shortest_distances_of_other_pairs_Å": {"La–Sn": 3.7, "K–Sn": 3.98}, "lowest_mixture_of_other_formulas": [{"formula": "K2Sn2Se5", "space_group": "C2/c", "share_of_atoms": 0.429, "formation_energy_eV_per_atom": -0.865, "structure_is_from": "the Materials Project"}, {"formula": "La2SnSe5", "space_group": "Pbam", "share_of_atoms": 0.381, "formation_energy_eV_per_atom": -1.667, "structure_is_by_analogy": true}, {"formula": "KLaSe2", "space_group": "R-3m", "share_of_atoms": 0.191, "formation_energy_eV_per_atom": -2.097, "structure_is_by_analogy": true}], "energy_above_that_mixture_meV_per_atom": 20}, "structure": {"cell": {"a": 7.141, "b": 7.223, "c": 8.886, "beta": 107.71}, "sites": [["K", "2a", 0.2533, 0, 0.4404], ["La", "2a", 0.2708, 1.003, 0.9436], ["Sn", "2a", 0.2722, 0.5328, 0.1831], ["Se", "2a", 0.0545, 0.6086, 0.9075], ["Se", "2a", 0.0656, 0.5507, 0.3626], ["Se", "2a", 0.464, 0.2811, 0.7661], ["Se", "2a", 0.4945, 0.2535, 0.2208]], "relaxed_in": "r²SCAN+rVV10", "before_relaxation": {"source": "a calculated one from the Open Quantum Materials Database", "space_group": "P2_1", "cell": {"a": 7.226, "b": 7.297, "c": 9.229, "beta": 107.9}, "sites": [["K", "2a", 0.2458, 0, 0.4389], ["La", "2a", 0.2723, 0.994, 0.9453], ["Sn", "2a", 0.2709, 0.5248, 0.1766], ["Se", "2a", 0.0481, 0.6115, 0.9115], ["Se", "2a", 0.0631, 0.5419, 0.3507], ["Se", "2a", 0.4631, 0.2725, 0.7729], ["Se", "2a", 0.4941, 0.2445, 0.2135]]}}, "notes_on_the_results": {"notes": ["Through its 7 Se, La shares edges with 2 La and 3 Sn, and corners with 2 La and 1 Sn. Through its 4 Se, Sn shares edges with 3 La, and a corner with 1 La. That count leaves out K.", "The formation energy is relative to bcc K, double hcp La, grey Sn and trigonal Se.", "No moments survive from a start with parallel spins.", "The band gap is indirect, from Γ to the zone-boundary point k = (0.5, 0, 0). The least direct gap lies at Γ. Here k is in the reciprocal axes of the conventional cell."], "on_the_method": {"known_error": "On compounds with a large volume per atom in our tests, it missed measured formation enthalpies by 0.06 eV per atom and volumes by 1.7% on average. Its competing phases and elements may have used any of our builds. Put on one zero, their energies agreed within 0.13 meV per atom in nine of ten, but about one magnetic run in fifty ended in another state."}}, "run_times": {"relaxation_and_ground_state": ["The learned potential PET-MAD, first guess at the structure, which DFT may not use (14 atoms): 17 s on 4 vCPUs (AMD EPYC).", "r²SCAN+rVV10 single point, 2 runs (14 atoms): 17 s (18 k-points) and 44 s (24 k-points, spin-polarised) on 4 vCPUs (Intel Xeon).", "r²SCAN+rVV10 single point (14 atoms, 96 k-points): 24 s on 16 vCPUs (Intel Xeon).", "r²SCAN+rVV10 relaxation (14 atoms, 24 k-points, 7 steps): 8 s on 16 vCPUs (AMD EPYC).", "r²SCAN+rVV10 single point with band energies, 2 runs (14 atoms, 24 k-points): 6 s (bands at 26 k-points) and 11 s (bands at 74 k-points) on 16 vCPUs (AMD EPYC).", "r²SCAN+rVV10+SOC single point with band energies (14 atoms, 18 k-points, bands at 13 k-points): 29 s on 16 vCPUs (Intel Xeon).", "Together these used 26 vCPU-minutes."]}}